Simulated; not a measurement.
{"material": "amorphous Y₀.₇Hf₀.₃O₁.₆₅ on InGaAs₂", "family": "amorphous insulators on silicon, germanium and other cubic channels", "design": {"channel": "InGaAs2", "host": "Y", "guest": "Hf", "share": 0.3, "nitrogen": 0}, "what": "one cell of amorphous Y₀.₇Hf₀.₃O₁.₆₅", "formula": "Hf11Y26O61", "method": "Quenched from the melt with the learned potential PET-MAD, which also gave the vibrations, and relaxed with its cell in r²SCAN (our DFT code). The gap with vibrations is from one snapshot, so its difference from the gap at rest is noisy. A gap is at Γ. It passes over one filled level for every 20 anions, and up to as many empty ones that are spread over fewer than ten atoms. The optical permittivity is from r²SCAN in VASP.", "check_against_measurements": {"summary": "This method failed its check, against internal photoemission from one group on 12 channels and photoemission from seven groups on silicon. Between channels, a change in the insulator's conduction edge over the channel's valence edge was 0.68 eV off (root mean square), where 0.5 was allowed and predicting no change gives 0.70. A change of insulator was 0.69 eV off for electrons, against 0.64, and 0.87 for holes, against 0.92. Without silica, both were about twice as far off as predicting no change. Against internal photoemission, the conduction edges of insulators other than silica lay 0.5 eV too low on silicon, on average, and 0.5 eV too high on germanium. Barriers for holes were 0.7 eV too high on average, and Al₂O₃'s and HfO₂'s on silicon 0.9 to 2.3 eV too high. Nine of the alloy channels weren't compared, SiGe among them. The channel's gap, which the barrier for electrons subtracts, is unchecked, as are the density, the permittivity and the bonds.", "properties": {}}, "caveats": ["By our own rule, a cell is partly crystallised if its cations' strongest Bragg peak is over half a perfect crystal's. Glassy ones have 0.15 to 0.4 of it, and some lie between.", "The hybrid's gaps of these glasses can miss those of real films by about 2 eV either way. Silica's is 9.9 eV against a measured 8.9 (Afanas'ev and Stesmans, 2000)."], "quench_ps": 13.8, "partly_crystallised": false, "density_g_cm3": 6.144, "optical_permittivity_zz": 3.853, "gap_ev": {"r2scan": 4.399, "hse06": 5.391, "dielectric_dependent_pbe0": 6.215, "dielectric_dependent_pbe0_with_vibrations": 5.748}, "cations": {"Hf": {"anions_around": 5.909, "median_bond_angstrom": 2.084}, "Y": {"anions_around": 6.538, "median_bond_angstrom": 2.297}}, "largest_force_left_ev_angstrom": 0.03, "structure_from_learned_potential": {"lattice_angstrom": [[11.273, 0.0, 0.0], [0.0, 11.273, 0.0], [0.0, 0.0, 11.273]], "sites_fractional": [["O", 0.0635, 0.8733, 0.0833], ["Hf", 0.735, 0.9918, 0.7811], ["Hf", 0.5191, 0.3239, 0.1865], ["O", 0.0155, 0.8005, 0.3461], ["Y", 0.7321, 0.9349, 0.5059], ["Y", 0.9947, 0.0794, 0.4814], ["O", 0.3555, 0.0397, 0.3686], ["O", 0.6904, 0.0859, 0.6366], ["Y", 0.6958, 0.5233, 0.8791], ["O", 0.838, 0.7438, 0.4788], ["O", 0.2736, 0.7181, 0.0031], ["O", 0.0621, 0.3382, 0.9368], ["O", 0.2168, 0.0914, 0.0838], ["O", 0.3374, 0.4531, 0.4954], ["Y", 0.4053, 0.5974, 0.0687], ["Y", 0.0554, 0.9972, 0.7764], ["O", 0.3907, 0.282, 0.3016], ["O", 0.018, 0.8163, 0.8273], ["O", 0.3452, 0.576, 0.2712], ["Hf", 0.57, 0.0169, 0.9961], ["O", 0.5413, 0.9765, 0.8188], ["Y", 0.2051, 0.7279, 0.8152], ["O", 0.5836, 0.571, 0.4901], ["O", 0.1861, 0.1423, 0.8068], ["O", 0.0791, 0.0381, 0.3133], ["O", 0.8503, 0.0038, 0.3595], ["O", 0.3154, 0.57, 0.7119], ["O", 0.8903, 0.2345, 0.5185], ["O", 0.8421, 0.6101, 0.7882], ["Y", 0.4794, 0.4769, 0.6385], ["O", 0.9041, 0.9577, 0.6089], ["Y", 0.7517, 0.2739, 0.6621], ["O", 0.1369, 0.9595, 0.5871], ["Y", 0.4618, 0.9177, 0.2567], ["O", 0.7901, 0.6092, 0.0358], ["O", 0.5945, 0.6064, 0.7259], ["O", 0.5853, 0.3159, 0.5457], ["Y", 0.877, 0.2295, 0.9655], ["Hf", 0.2412, 0.9038, 0.0527], ["O", 0.1421, 0.2837, 0.3793], ["Y", 0.7509, 0.6431, 0.622], ["Y", 0.3536, 0.0304, 0.7797], ["Hf", 0.5519, 0.2785, 0.9249], ["O", 0.5537, 0.6552, 0.9571], ["Y", 0.95, 0.7324, 0.9859], ["Y", 0.6706, 0.7612, 0.0943], ["O", 0.4202, 0.9423, 0.0451], ["Y", 0.2291, 0.1402, 0.2707], ["O", 0.4163, 0.1692, 0.9051], ["O", 0.8092, 0.4543, 0.5775], ["Y", 0.7208, 0.1016, 0.2435], ["Y", 0.6875, 0.4239, 0.4244], ["O", 0.4335, 0.3828, 0.0356], ["O", 0.3972, 0.0603, 0.6008], ["O", 0.0791, 0.6512, 0.6704], ["O", 0.5589, 0.1681, 0.1062], ["Y", 0.4857, 0.1562, 0.4724], ["Hf", 0.515, 0.6454, 0.3371], ["O", 0.603, 0.0327, 0.3865], ["Y", 0.9846, 0.3944, 0.4596], ["O", 0.8332, 0.358, 0.8225], ["O", 0.0644, 0.5789, 0.9348], ["Y", 0.2331, 0.2367, 0.9586], ["O", 0.678, 0.1469, 0.8995], ["Hf", 0.259, 0.418, 0.3357], ["O", 0.2025, 0.4, 0.1526], ["Y", 0.0235, 0.7989, 0.5539], ["Hf", 0.8758, 0.6887, 0.3062], ["O", 0.9166, 0.3648, 0.1166], ["Hf", 0.9627, 0.9539, 0.2091], ["Y", 0.322, 0.8936, 0.5238], ["Y", 0.9877, 0.4794, 0.7779], ["O", 0.6703, 0.3727, 0.0283], ["O", 0.7003, 0.8856, 0.9363], ["O", 0.0878, 0.4263, 0.6173], ["O", 0.854, 0.8089, 0.1684], ["Hf", 0.2029, 0.5594, 0.5741], ["O", 0.5763, 0.374, 0.7836], ["O", 0.3633, 0.826, 0.7101], ["Y", 0.7665, 0.4693, 0.1639], ["O", 0.8578, 0.5046, 0.3405], ["O", 0.6765, 0.2882, 0.2802], ["O", 0.4685, 0.7976, 0.415], ["O", 0.2199, 0.918, 0.875], ["Hf", 0.0571, 0.4627, 0.0767], ["O", 0.4961, 0.7321, 0.179], ["O", 0.6915, 0.8377, 0.6801], ["O", 0.273, 0.8556, 0.225], ["O", 0.8783, 0.0856, 0.1224], ["Y", 0.1747, 0.7033, 0.2878], ["O", 0.0126, 0.6146, 0.1775], ["O", 0.1278, 0.5272, 0.3947], ["Y", 0.5343, 0.779, 0.794], ["O", 0.8873, 0.0797, 0.8316], ["O", 0.6956, 0.6765, 0.2826], ["O", 0.57, 0.4854, 0.2448], ["O", 0.6319, 0.9496, 0.1536], ["O", 0.2103, 0.7281, 0.4867]]}, "structure_after_r2scan": {"lattice_angstrom": [[11.279, 0.108, -0.379], [0.108, 11.22, 0.058], [-0.379, 0.058, 11.228]], "sites_fractional": [["O", 0.0453, 0.8788, 0.0721], ["Hf", 0.7089, 0.9754, 0.7974], ["Hf", 0.5079, 0.3289, 0.193], ["O", 0.0194, 0.8032, 0.3484], ["Y", 0.7426, 0.9338, 0.505], ["Y", 0.0019, 0.0899, 0.468], ["O", 0.3644, 0.043, 0.3749], ["O", 0.6749, 0.0721, 0.6315], ["Y", 0.7006, 0.5154, 0.8763], ["O", 0.8452, 0.7486, 0.4786], ["O", 0.2684, 0.7274, 0.0138], ["O", 0.0543, 0.3435, 0.9374], ["O", 0.1974, 0.1016, 0.0812], ["O", 0.3418, 0.4449, 0.5057], ["Y", 0.4089, 0.597, 0.0657], ["Y", 0.0345, 0.0083, 0.7704], ["O", 0.3924, 0.2867, 0.3095], ["O", 0.0095, 0.8208, 0.7967], ["O", 0.3499, 0.5747, 0.2811], ["Hf", 0.5306, 0.0285, 0.0019], ["O", 0.5351, 0.9335, 0.8497], ["Y", 0.1933, 0.7354, 0.8239], ["O", 0.6063, 0.5494, 0.4755], ["O", 0.1705, 0.1483, 0.7982], ["O", 0.08, 0.0402, 0.3061], ["O", 0.8526, 0.0091, 0.3533], ["O", 0.3508, 0.5887, 0.7118], ["O", 0.8838, 0.2448, 0.5092], ["O", 0.8476, 0.6152, 0.8005], ["Y", 0.4991, 0.4656, 0.6254], ["O", 0.9158, 0.9746, 0.595], ["Y", 0.7772, 0.2336, 0.6749], ["O", 0.1446, 0.9719, 0.5842], ["Y", 0.4638, 0.9171, 0.2619], ["O", 0.7875, 0.6048, 0.0363], ["O", 0.6103, 0.5979, 0.7126], ["O", 0.6118, 0.3062, 0.5606], ["Y", 0.8681, 0.2395, 0.9766], ["Hf", 0.2226, 0.9068, 0.0604], ["O", 0.1458, 0.2819, 0.3845], ["Y", 0.7639, 0.6494, 0.6244], ["Y", 0.3266, 0.0269, 0.7719], ["Hf", 0.5428, 0.2802, 0.9285], ["O", 0.545, 0.6537, 0.9454], ["Y", 0.9248, 0.7397, 0.9534], ["Y", 0.6697, 0.7612, 0.085], ["O", 0.3942, 0.962, 0.0707], ["Y", 0.2286, 0.1417, 0.2706], ["O", 0.409, 0.1563, 0.9048], ["O", 0.8554, 0.47, 0.5934], ["Y", 0.7155, 0.106, 0.2371], ["Y", 0.7295, 0.4018, 0.4481], ["O", 0.4198, 0.3748, 0.0291], ["O", 0.4084, 0.0511, 0.6105], ["O", 0.0884, 0.6481, 0.6686], ["O", 0.5498, 0.1765, 0.1124], ["Y", 0.5079, 0.1433, 0.4935], ["Hf", 0.5277, 0.6407, 0.3303], ["O", 0.6086, 0.0301, 0.3784], ["Y", 0.0075, 0.4002, 0.4719], ["O", 0.8264, 0.3584, 0.8201], ["O", 0.0654, 0.5863, 0.933], ["Y", 0.2252, 0.2414, 0.9548], ["O", 0.6531, 0.1326, 0.9007], ["Hf", 0.2616, 0.419, 0.3415], ["O", 0.1994, 0.4049, 0.1589], ["Y", 0.0333, 0.8054, 0.556], ["Hf", 0.8841, 0.6862, 0.3059], ["O", 0.9162, 0.3728, 0.1173], ["Hf", 0.9556, 0.9526, 0.2054], ["Y", 0.3188, 0.8995, 0.5145], ["Y", 0.989, 0.4768, 0.7724], ["O", 0.6812, 0.3597, 0.0199], ["O", 0.7624, 0.8571, 0.9253], ["O", 0.1167, 0.4244, 0.634], ["O", 0.8467, 0.8098, 0.1752], ["Hf", 0.2205, 0.5639, 0.5846], ["O", 0.5567, 0.3794, 0.7929], ["O", 0.3373, 0.8328, 0.7099], ["Y", 0.7592, 0.4691, 0.1706], ["O", 0.8677, 0.4993, 0.3452], ["O", 0.6745, 0.3009, 0.2817], ["O", 0.4804, 0.7882, 0.417], ["O", 0.2022, 0.9244, 0.8801], ["Hf", 0.0523, 0.4723, 0.0771], ["O", 0.4961, 0.738, 0.1745], ["O", 0.6837, 0.8354, 0.6751], ["O", 0.2651, 0.8632, 0.2377], ["O", 0.8667, 0.0905, 0.1196], ["Y", 0.1785, 0.7029, 0.2921], ["O", 0.0163, 0.6146, 0.1876], ["O", 0.1358, 0.5301, 0.4047], ["Y", 0.5064, 0.7486, 0.77], ["O", 0.8622, 0.0946, 0.814], ["O", 0.7023, 0.6632, 0.2716], ["O", 0.5538, 0.4992, 0.1988], ["O", 0.6264, 0.9514, 0.1391], ["O", 0.2172, 0.7303, 0.4913]]}, "run_times": ["r²SCAN and HSE06 on the channel's crystal in our DFT code (8 atoms): 279 s on 16 vCPUs (AMD EPYC).", "melt, quench and vibrations of the glass with PET-MAD, 6 runs (98 atoms): 1,055 to 2,148 s each on 4 vCPUs (AMD EPYC, Intel Xeon).", "r²SCAN relaxation of the glass in our DFT code, 6 runs (98 atoms): 150 to 453 s each on 16 vCPUs (AMD EPYC, Intel Xeon).", "levels of the glass in our DFT code, once with HSE06 and twice with dielectric-dependent PBE0, 6 runs (98 atoms): 297 to 705 s each on 16 vCPUs (AMD EPYC, Intel Xeon).", "melt and quench of the insulator on the channel with PET-MAD, 10 runs (235 atoms): 661 to 1,618 s each on 16 vCPUs (AMD EPYC, Intel Xeon).", "r²SCAN relaxation of the stack in our DFT code, 10 runs (235 atoms): 363 to 950 s each on 16 vCPUs (AMD EPYC, Intel Xeon)."]}